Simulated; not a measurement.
{"formula": "Na2LiNpS4", "space_group": "P2/m", "property": "Mössbauer parameters", "of": {"nucleus": "237Np"}, "method": {"name": "r²SCAN", "program": "dft", "known_error": "In our tests its isomer shifts missed 6 measured ones by 6 mm/s on average, of a range of 92."}, "notes": ["The parameters are for atoms at rest. They are calculated with harder PAW data than usual. Velocities are for the γ ray of 59.54 keV. The coupling is eQVzz, for the ground level's tabulated quadrupole moment Q of +3886 mb (Stone, IAEA, INDC(NDS)-0833, 2021).", "The isomer shift is against NpAl₂, from the density at the nucleus by a straight line that is fitted to the measured shifts of 6 sites. So few sites, of which only one is in a metal, make the known error itself unsure. The one of Np(VI) was missed by 16 mm/s when it was left out of the fit. We haven't compared this nucleus's calculated couplings with measured ones.", "Spin–orbit coupling is left out, which can move the gradients at and beside Np. In our tests it moved some heavy elements' by next to nothing, and Bi's in Bi₂Se₃ by over half.", "The gradients are those of the magnetic state, whose order, uneven filling of the orbitals or slight distortion can give a site a gradient or an asymmetry that the structure's symmetry forbids.", "The remaining notes are on the crystal's structure and ground state.", "A partly filled 5f shell has several states in r²SCAN, and a calculation can end in one that is up to 0.1 eV per atom above the lowest, with another gap and another ranking of the magnetic orders.", "The ground state's moments on neptunium are the spins alone, without the orbital moments that spin–orbit coupling brings. The real moments on neptunium, and their order, may be quite different, or they may vanish.", "r²SCAN puts the filled 5f levels of neptunium too high and the empty ones too low, so the real gap may be much wider than r²SCAN's.", "r²SCAN can choose the wrong magnetic order, or give one to a crystal that really has none."], "values": {"sites": {"Np": {"isomer_shift_mm_per_s": -19, "quadrupole_coupling_mm_per_s": null}}}, "structure": {"cell": {"a": 6.562, "b": 3.98, "c": 6.846, "beta": 107.88}, "sites": [["Na", "1a", 0, 0, 0], ["Na", "1e", 0.5, 0.5, 0], ["Li", "1f", 0, 0.5, 0.5], ["Np", "1g", 0.5, 0, 0.5], ["S", "2m", 0.2588, 0, 0.7202], ["S", "2n", 0.2599, 0.5, 0.2771]], "relaxed_in": "r²SCAN", "starting_structure": "a calculated one from the Alexandria database"}, "ground_state": {"method": "r²SCAN", "program": "dft", "energy_above_hull_meV_per_atom": 71, "magnetic_order": "antiferromagnetic"}, "notes_on_the_results": {"notes": ["At Np the calculation gives a quadrupole coupling eQVzz of +28.86 mm/s, from Vzz = +14.8 at 51° to its shortest bond (to S) and η = 0.42, with Vzz in 10²¹ V/m².", "No quadrupole coupling is given as a value, since the f shell may be partly filled, and this calculation can't be relied on for which of its orbitals are filled.", "No hyperfine field is given, since at Np it usually comes mostly from the 5f electrons' orbital moment, which needs spin–orbit coupling."]}, "run_times": {"this_property": ["r²SCAN single point with electric field gradients (16 atoms, 120 k-points, spin-polarised, 800 eV cutoff): 61 s on 16 vCPUs (Intel Xeon)."]}}